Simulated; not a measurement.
{"formula": "MgZrAu2Zn2", "space_group": "P-3m1", "property": "Mössbauer parameters", "of": {"nucleus": "197Au"}, "method": {"name": "r²SCAN", "program": "dft", "known_error": "Those of linear gold(I) were 11 to 38% too small, and those of square-planar gold(III) up to 1.9 mm/s off, most of all where the measured one is near zero."}, "notes": ["Spin–orbit coupling is left out, which can move the gradients at and beside Au. In our tests it moved some heavy elements' by next to nothing, and Bi's in Bi₂Se₃ by over half.", "The line was fitted to shifts from −1.47 to +2.45 mm/s, so one outside that range may be further off."], "values": {"sites": {"Au": {"isomer_shift_mm_per_s": null, "quadrupole_splitting_mm_per_s": 3.3, "Vzz_1e21_V_per_m2": 31.1, "asymmetry": 0, "Vzz_axis": "along c"}}}, "structure": {"cell": {"a": 4.446, "c": 6.163}, "sites": [["Mg", "1a", 0, 0, 0], ["Zr", "1b", 0, 0, 0.5], ["Au", "2d", "1/3", "2/3", 0.256], ["Zn", "2d", "1/3", "2/3", 0.7568]], "relaxed_in": "r²SCAN", "starting_structure": "a calculated one from the Alexandria database"}, "ground_state": {"method": "r²SCAN", "program": "dft", "energy_above_hull_meV_per_atom": 20, "magnetic_order": "none"}, "notes_on_the_results": {"notes": ["The parameters are for atoms at rest. Velocities are for the γ ray of 77.3 keV. The splitting has the sign of eQVzz, for the ground level's tabulated quadrupole moment Q of +547 mb (Stone, IAEA, INDC(NDS)-0833, 2021).", "At Au the isomer shift comes out as +4.86 mm/s.", "By Löwdin's projections in the DFT code, Au's d orbitals hold 9.69 electrons, and dxy + dx²−y² − (dxz + dyz)/2 − dz² is −0.05, with z along the axis of Vzz. These counts move charge from anions to cations, so they compare only between sites with like neighbours, and to about 0.03 electron. A positive imbalance makes Vzz more positive, but uneven p orbitals, which aren't counted, often outweigh it.", "The isomer shift is against a source in Pt, from the density at the nucleus by a straight line that is fitted to the measured shifts of 12 sites. It misses those by nearly a fifth of their range, so the shift isn't given as a value."]}, "run_times": {"this_property": ["r²SCAN single point with electric field gradients (6 atoms, 3,888 k-points): 51 s on 4 vCPUs (Intel Xeon).", "r²SCAN single point with electric field gradients on a coarser k-mesh as a check (6 atoms, 2,156 k-points): 26 s on 4 vCPUs (Intel Xeon).", "r²SCAN single point (6 atoms, 972 k-points): 17 s on 4 vCPUs (AMD EPYC).", "Together these used 6.3 vCPU-minutes."]}}